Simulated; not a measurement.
{"material": "amorphous SiO₂/largely crystalline HfO₂ with an oxide layer of 50% Ba and 50% Dy", "family": "dipole layers between amorphous silica and largely crystalline hafnia", "design": {"dopant": "Dy", "codopant": "Ba", "share": 50}, "added_cations_1e14_per_cm2": {"Ba": 3.63, "Dy": 3.63}, "method": "Learned potentials made this structure. NEP89 quenched the two films, and PET-MAD relaxed them, and then, with every mass set to 25 u, melted the middle of the stack at 5000 K, held it at 3200 K for 4.5 ps, cooled it to 1400 K in 9 ps and then to 100 K, and relaxed it. r²SCAN in our DFT code at 500 eV (PAW, Γ point, dipole correction) then relaxed it for up to 12 steps, towards 0.12 eV/Å. Atoms tagged 0 stayed where the potentials put them, and those tagged 2 moved as one body. The undoped stacks' and crystalline oxides' values were calculated beforehand in our DFT code, with the same PAW files. A threshold shift is the vacuum step of a blank, which is the same stack with a layer of HfO₂, less this stack's. The learned potential is poor for open 4f shells, so it melted Y in place of Dy, and only the DFT relaxation tells the two apart. There Dy is trivalent, with its 4f electrons held in the core, so their levels are left out of the gap.", "check_against_measurements": "This method missed its check: for six elements, differences between mean shifts were 0.32 V off, where 0.25 was allowed and predicting no change gives 0.44. That supports a large change's direction, and not its size. The other quantities are unchecked. No measured shift was compared for Ba. Measured with Dy alone, in other stacks: about −0.25 V from a 1 nm cap, of which an unknown share reached the interface (Van Elshocht et al., Journal of Vacuum Science and Technology B 27, 209, 2009).", "limits": "There is no silicon channel, gate metal or fixed charge, and the layer was put at the interface by hand. The potentials have no explicit long-range electrostatics. PET-MAD's energies favour large dipoles more than r²SCAN's do, so it probably exaggerates differences between layers. The slab's free faces can set its gap. The melt's height is fixed by an assumed volume for each oxide, which the added thickness mostly repeats.", "note": "This is one small glass. Its step scatters from glass to glass by 0.6 to 1.2 V, depending on the layer, so only the mean of many is a prediction. A state's shares are as our DFT code divides it among the atoms, and another division would give other shares.", "caution": "Some of these results are doubtful; see the notes after them.", "zero_of_the_shifts": "The blank only adds HfO₂ to HfO₂, which should shift nothing, yet its vacuum step lies 0.26 ± 0.05 V from that of the stack with no layer, for an unknown cause. So the zero of these shifts is unsure by about that much, and those from the blank were mostly more negative than the measured ones.", "threshold_shift_of_all_cells_V": {"mean": -0.98, "standard_error": 0.08, "cells": 128, "mean_from_the_stack_with_no_layer": -0.715}, "r2SCAN": {"vacuum_step_hafnia_less_silica_eV": 0.975, "slab_gap_eV": 3.146, "highest_filled_state_shares": {"Si": 0.0, "O": 0.95, "Hf": 0.04, "Dy": 0.0, "Ba": 0.0}, "lowest_empty_state_shares": {"Si": 0.37, "O": 0.61, "Hf": 0.0, "Dy": 0.0, "Ba": 0.01}, "threshold_shift_V": -1.596, "largest_force_left_eV_per_angstrom": 0.104, "dopants": {"Ba": {"effective_coordination_number": 5.47, "oxygen_bond_angstrom": 2.705, "share_of_its_oxygens_on_Si": 0.63, "share_of_its_oxygens_on_Hf": 0.42}, "Dy": {"effective_coordination_number": 5.28, "oxygen_bond_angstrom": 2.229, "share_of_its_oxygens_on_Si": 0.45, "share_of_its_oxygens_on_Hf": 0.55}}, "Si_O_Si_bridges": 42, "oxygens_on_one_Si": 12, "O_O_bonds": 0}, "structure_from_the_learned_potentials": {"cell_angstrom": [10.5, 10.5, 30.0], "elements": "Si O O Si Si O O O O Si O O O Si O Si O Si O O O O Si O Si Si Si Si O O Si O O O Si Si Si Si O O O O Si O O O Si O O O O O O O O Si O O O O O O O O O Si O Si O Si O Si O O O Hf O O Hf O Hf Hf Hf O O Hf Hf O Hf O O O Hf O Hf O O O O O Hf Hf O O Hf O Hf O O O O O O Hf Hf O O Hf O O O O O Hf O Hf O O O Hf O Hf O O O Hf Hf O O Hf O O O O Dy O O Dy O O O Ba Dy O Ba O Ba O O O Ba Dy", "tags": "011110101110101011011100011100110011010010000101001111111101111000100001212211212121211222211211112122212211112111122122121122222212211212112121111111111111111111", "positions_angstrom": [[6.169, 8.598, 8.806], [0.905, 10.182, 11.883], [9.985, 3.176, 10.111], [9.859, 0.197, 11.842], [8.461, 2.691, 12.959], [3.147, 6.063, 7.047], [2.964, 5.567, 13.482], [7.966, 6.501, 6.304], [5.316, 8.084, 10.104], [7.733, 8.391, 12.476], [9.622, 1.529, 12.785], [3.481, 0.656, 8.467], [5.616, 5.048, 13.831], [1.668, 5.991, 7.737], [7.684, 7.602, 13.83], [1.436, 3.488, 6.438], [1.689, 0.844, 14.98], [2.818, 1.689, 14.239], [7.749, 8.847, 8.998], [0.593, 5.103, 14.699], [4.916, 1.189, 10.494], [1.732, 7.589, 11.636], [9.06, 3.06, 6.784], [9.16, 4.525, 7.428], [2.323, 1.757, 8.655], [10.373, 4.2, 11.352], [4.43, 6.176, 13.808], [0.873, 7.041, 10.432], [2.502, 4.258, 5.425], [5.231, 5.897, 5.647], [8.821, 7.878, 9.728], [9.088, 4.123, 12.36], [0.892, 1.212, 9.176], [1.892, 6.64, 9.217], [4.922, 8.465, 11.675], [1.76, 4.543, 13.74], [6.396, 6.218, 6.791], [2.001, 9.021, 12.393], [6.425, 4.864, 7.728], [9.197, 1.808, 7.817], [7.118, 2.532, 12.088], [5.918, 7.503, 7.647], [6.14, 3.351, 7.151], [2.119, 2.193, 7.102], [5.834, 2.175, 8.221], [2.836, 2.654, 9.944], [3.899, 4.96, 6.074], [3.564, 9.321, 11.87], [10.445, 3.09, 5.843], [4.702, 3.563, 6.402], [1.866, 8.773, 13.932], [3.187, 1.568, 12.597], [10.495, 5.713, 10.777], [1.178, 3.984, 12.292], [4.814, 7.022, 12.424], [3.827, 2.232, 11.205], [4.613, 3.517, 11.741], [9.261, 0.631, 10.354], [7.493, 2.953, 6.269], [10.31, 7.331, 15.958], [6.291, 9.179, 12.22], [10.331, 8.291, 10.117], [2.384, 3.253, 14.494], [9.209, 6.753, 8.635], [0.376, 6.528, 6.817], [5.028, 0.92, 8.885], [8.881, 9.552, 12.448], [9.854, 1.72, 9.3], [5.696, 10.062, 8.385], [9.309, 6.097, 7.187], [1.32, 4.409, 7.798], [0.451, 5.882, 16.215], [7.48, 10.121, 22.757], [6.365, 0.689, 17.517], [2.226, 2.385, 24.523], [5.73, 3.757, 23.048], [5.809, 6.18, 20.569], [0.682, 0.722, 18.749], [3.982, 6.34, 24.15], [0.523, 8.67, 18.939], [2.23, 3.755, 23.05], [5.655, 9.836, 18.881], [9.229, 9.007, 23.05], [2.337, 6.255, 20.618], [5.732, 5.195, 24.574], [7.462, 2.195, 20.492], [0.478, 7.339, 20.495], [7.478, 7.595, 22.566], [0.482, 6.342, 24.15], [0.477, 7.594, 22.566], [9.229, 7.636, 24.523], [5.773, 8.737, 20.853], [2.238, 9.917, 19.214], [5.731, 10.445, 24.573], [3.813, 7.515, 17.08], [3.882, 0.672, 18.683], [0.374, 3.374, 18.834], [9.284, 3.48, 20.918], [2.227, 7.635, 24.525], [4.055, 3.338, 18.869], [2.229, 9.006, 23.052], [7.481, 6.342, 24.149], [3.974, 7.594, 22.567], [7.59, 8.963, 18.895], [0.48, 1.092, 24.148], [0.48, 10.12, 22.76], [0.532, 2.106, 20.369], [4.185, 6.086, 18.563], [2.278, 0.913, 20.674], [0.37, 5.991, 19.028], [0.476, 2.343, 22.564], [4.43, 6.975, 15.195], [9.79, 4.904, 16.917], [9.256, 4.82, 19.199], [7.51, 7.435, 20.378], [9.23, 10.445, 24.574], [3.973, 2.343, 22.564], [5.846, 4.711, 18.992], [0.481, 4.871, 22.76], [2.23, 10.444, 24.574], [2.217, 3.414, 20.862], [5.727, 2.387, 24.519], [9.508, 10.22, 16.862], [4.083, 7.239, 20.524], [2.232, 5.194, 24.575], [3.98, 1.093, 24.148], [9.227, 2.387, 24.519], [3.98, 4.87, 22.76], [5.727, 7.636, 24.522], [9.23, 3.757, 23.048], [7.533, 6.007, 18.683], [7.48, 1.093, 24.146], [3.979, 10.119, 22.76], [9.062, 0.997, 20.124], [3.918, 8.604, 19.075], [5.729, 9.007, 23.049], [3.973, 2.051, 20.435], [7.475, 2.346, 22.563], [2.163, 8.772, 20.94], [9.45, 9.911, 18.899], [9.231, 5.195, 24.574], [9.272, 8.748, 20.869], [7.481, 4.872, 22.758], [9.122, 6.208, 20.731], [4.859, 2.119, 17.149], [8.044, 7.415, 11.113], [7.568, 3.427, 18.943], [5.658, 2.929, 13.673], [5.719, 3.498, 20.868], [5.852, 0.966, 20.299], [4.319, 1.656, 14.962], [6.549, 4.993, 11.036], [0.862, 9.251, 15.762], [1.972, 5.898, 16.854], [10.31, 2.317, 16.422], [5.789, 4.1, 17.023], [7.52, 5.721, 15.783], [7.924, 2.84, 14.482], [5.513, 8.548, 17.163], [2.482, 9.012, 17.098], [7.278, 9.606, 15.72], [2.217, 4.826, 18.972]]}, "structure_after_r2SCAN": {"cell_angstrom": [10.5, 10.5, 30.0], "elements": "Si O O Si Si O O O O Si O O O Si O Si O Si O O O O Si O Si Si Si Si O O Si O O O Si Si Si Si O O O O Si O O O Si O O O O O O O O Si O O O O O O O O O Si O Si O Si O Si O O O Hf O O Hf O Hf Hf Hf O O Hf Hf O Hf O O O Hf O Hf O O O O O Hf Hf O O Hf O Hf O O O O O O Hf Hf O O Hf O O O O O Hf O Hf O O O Hf O Hf O O O Hf Hf O O Hf O O O O Dy O O Dy O O O Ba Dy O Ba O Ba O O O Ba Dy", "tags": "011110101110101011011100011100110011010010000101001111111101111000100001212211212121211222211211112122212211112111122122121122222212211212112121111111111111111111", "positions_angstrom": [[6.169, 8.598, 8.806], [0.92, 10.129, 11.814], [9.989, 3.187, 10.063], [9.892, 0.161, 11.785], [8.566, 2.676, 12.894], [3.147, 6.063, 7.047], [3.171, 5.495, 13.307], [7.966, 6.501, 6.304], [5.299, 8.059, 10.033], [7.739, 8.374, 12.382], [9.705, 1.499, 12.714], [3.481, 0.656, 8.467], [5.854, 5.109, 13.586], [1.668, 5.991, 7.737], [7.718, 7.58, 13.72], [1.436, 3.488, 6.438], [1.77, 0.832, 14.875], [2.891, 1.633, 14.086], [7.749, 8.847, 8.998], [0.763, 5.139, 14.422], [4.948, 1.171, 10.482], [1.725, 7.569, 11.633], [9.06, 3.06, 6.784], [9.16, 4.525, 7.428], [2.323, 1.757, 8.655], [10.445, 4.203, 11.294], [4.606, 6.16, 13.618], [0.868, 7.049, 10.424], [2.502, 4.258, 5.425], [5.231, 5.897, 5.647], [8.829, 7.882, 9.708], [9.216, 4.104, 12.354], [0.892, 1.212, 9.176], [1.892, 6.64, 9.217], [4.945, 8.471, 11.581], [1.94, 4.504, 13.542], [6.396, 6.218, 6.791], [2.058, 9.019, 12.325], [6.425, 4.864, 7.728], [9.197, 1.808, 7.817], [7.204, 2.56, 12.047], [5.918, 7.503, 7.647], [6.14, 3.351, 7.151], [2.119, 2.193, 7.102], [5.834, 2.175, 8.221], [2.907, 2.675, 9.892], [3.899, 4.96, 6.074], [3.584, 9.309, 11.715], [10.445, 3.09, 5.843], [4.702, 3.563, 6.402], [2.062, 8.8, 13.862], [3.047, 1.448, 12.434], [10.486, 5.722, 10.735], [1.329, 3.967, 12.096], [4.886, 6.999, 12.232], [3.842, 2.189, 11.201], [4.646, 3.409, 11.835], [9.262, 0.606, 10.314], [7.493, 2.953, 6.269], [10.502, 7.316, 15.725], [6.314, 9.184, 12.118], [10.339, 8.301, 10.077], [2.522, 3.218, 14.33], [9.209, 6.753, 8.635], [0.376, 6.528, 6.817], [5.028, 0.92, 8.885], [8.885, 9.537, 12.379], [9.854, 1.72, 9.3], [5.696, 10.062, 8.385], [9.309, 6.097, 7.187], [1.32, 4.409, 7.798], [0.706, 5.888, 15.948], [7.876, 10.091, 22.383], [6.692, 0.678, 17.217], [2.623, 2.355, 24.149], [6.127, 3.727, 22.674], [6.185, 6.112, 20.198], [1.037, 0.68, 18.428], [4.378, 6.31, 23.776], [0.892, 8.631, 18.518], [2.626, 3.725, 22.676], [6.025, 9.794, 18.593], [9.626, 8.977, 22.676], [2.718, 6.216, 20.234], [6.129, 5.165, 24.2], [7.837, 2.182, 20.128], [0.86, 7.312, 20.12], [7.875, 7.565, 22.192], [0.878, 6.312, 23.776], [0.874, 7.564, 22.192], [9.626, 7.606, 24.149], [6.158, 8.683, 20.497], [2.602, 9.895, 18.892], [6.128, 10.415, 24.199], [4.166, 7.552, 16.815], [4.252, 0.63, 18.4], [0.763, 3.344, 18.473], [9.661, 3.459, 20.54], [2.624, 7.605, 24.151], [4.428, 3.303, 18.529], [2.626, 8.976, 22.678], [7.878, 6.312, 23.776], [4.371, 7.564, 22.193], [7.948, 8.924, 18.565], [0.877, 1.062, 23.774], [0.876, 10.09, 22.386], [0.914, 2.088, 20.02], [4.564, 6.035, 18.192], [2.646, 0.89, 20.349], [0.742, 5.956, 18.68], [0.873, 2.314, 22.19], [4.65, 7.019, 14.939], [10.079, 4.884, 16.653], [9.623, 4.796, 18.846], [7.871, 7.372, 20.016], [9.626, 10.415, 24.2], [4.37, 2.314, 22.19], [6.201, 4.642, 18.617], [0.878, 4.841, 22.387], [2.627, 10.414, 24.2], [2.608, 3.391, 20.484], [6.124, 2.357, 24.145], [9.757, 10.211, 16.618], [4.467, 7.172, 20.182], [2.629, 5.164, 24.201], [4.377, 1.063, 23.774], [9.624, 2.357, 24.145], [4.377, 4.84, 22.386], [6.124, 7.606, 24.148], [9.627, 3.728, 22.674], [7.873, 5.966, 18.314], [7.877, 1.063, 23.772], [4.376, 10.09, 22.386], [9.43, 0.987, 19.79], [4.292, 8.571, 18.774], [6.126, 8.978, 22.675], [4.336, 2.016, 20.107], [7.872, 2.316, 22.189], [2.513, 8.731, 20.572], [9.796, 9.87, 18.641], [9.628, 5.165, 24.2], [9.674, 8.723, 20.493], [7.878, 4.842, 22.384], [9.489, 6.19, 20.36], [5.112, 2.011, 16.858], [8.046, 7.381, 11.058], [7.944, 3.388, 18.537], [5.846, 3.001, 13.754], [6.114, 3.475, 20.48], [6.241, 0.935, 19.97], [4.426, 1.568, 14.717], [6.525, 4.945, 10.974], [1.097, 9.22, 15.729], [2.246, 5.913, 16.513], [10.434, 2.267, 16.218], [6.073, 3.971, 16.581], [7.837, 5.739, 15.558], [8.069, 2.792, 14.424], [5.881, 8.524, 16.853], [2.896, 9.087, 16.824], [7.606, 9.667, 15.441], [2.586, 4.79, 18.594]]}, "notes_on_the_results": {"known_limit": "Where our DFT code holds a lanthanide's 4f shell in the core, it uses pslibrary's PAW files with an added f projector. That projector was set by agreement with VASP, so a repeat in VASP isn't wholly independent. "}, "run_times": ["melt and quench of 2 cells with the learned potential PET-MAD, 64 runs (162 atoms): 2,044 to 5,319 s each on 4 vCPUs (AMD EPYC, Intel Xeon).", "r²SCAN relaxation in our DFT code, 128 runs (162 atoms): 120 to 1,355 s each on 16 vCPUs (AMD EPYC, Intel Xeon).", "HSE06 single point in our DFT code, 4 runs (162 atoms): 487 to 841 s each on 16 vCPUs (AMD EPYC)."]}